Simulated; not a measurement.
{"formula": "NaAuIn2", "space_group": "Cmcm", "property": "optical response and colour of a metal", "method": {"name": "r²SCAN", "program": "dft", "known_error": "In our tests on 21 metals, its reflectance near 633 nm missed the measured one by 4 percentage points in the median, but by 19 to 28 in copper, TiN and AuAl₂, and in an earlier test by 38 in VN."}, "notes": ["The spectrum is that of independent particles, without local fields or spin–orbit coupling. The free electrons' damping isn't calculated, but taken as 0.1 eV. The transitions between bands are smeared by 0.1 eV, and their lifetimes, which would smooth peaks and dips, are left out.", "A reflectance is a flat surface's at normal incidence, and the colour is that of its mirror reflection in daylight. They and ε are means over polarisations. The film is free-standing and has that mean ε, and the sunlight is AM1.5G. The sphere is far smaller than the wavelength, and a value for a range is a mean over photon energy. The dip is the lowest clear local minimum from 390 to 750 nm, and its place is only rough.", "r²SCAN puts the filled d bands of Au too high, so any transitions from them begin too low, in a true metal by some tenths of an eV.", "The lowest plasmon is taken as the first energy at which ε₁ rises through zero with an ε₂ under 2, or under 5 if that zero is sharp. The strongest peak of energy loss can lie far higher. Over 8 eV ε₁ often grazes zero, so the plasmon can be many eV wide, and another zero could have counted. Its energy hasn't been tested against measurement."], "structure": {"cell": {"a": 4.487, "b": 10.437, "c": 7.905}, "sites": [["Na", "4c", 0, 0.0692, 0.25], ["Au", "4c", 0, 0.7837, 0.25], ["In", "8f", 0, 0.3605, 0.0522]], "relaxed_in": "r²SCAN", "starting_structure": "a calculated one from the Materials Project"}, "values": {"unscreened_plasma_energy_of_free_electrons_eV": 4.93, "least_unscreened_plasma_energy_over_polarisations_eV": 3.82, "polarisation_of_plasmon_and_onset": "along a", "lowest_plasmon_eV": 10.96, "interband_onset_eV": null, "reflectance_percent": {"450 nm": 60, "550 nm": 61, "633 nm": 63, "650 nm": 64}, "permittivity_at_633_nm": {"ε1": -8.9, "ε2": 20}, "dip_in_reflectance": {"wavelength_nm": 410, "reflectance_percent": 58}, "interband_ε2": {"0.5 eV": 65, "0.75 eV": 39, "1 eV": 35, "1.25 eV": 32, "1.5 eV": 27, "2 eV": 19, "3 eV": 12, "5 eV": 3.1}, "plasmonic_quality_−ε1/ε2_at_633_nm": 0.45, "colour_CIELAB": {"L*": 82, "a*": 2, "b*": 1, "C*": 2}, "sunlight_absorbed_by_an_opaque_piece_percent": 34, "daylight_through_a_10_nm_film_percent": 23, "width_of_hyperbolic_range_eV": 0.0, "absorption_of_a_small_sphere_in_water_um2_per_um3": {"400 to 700 nm": 16, "700 to 1350 nm": 4.6}, "mean_interband_ε2_from_800_to_2500_nm": 37}, "ground_state": {"method": "r²SCAN", "program": "dft", "energy_above_hull_meV_per_atom": 0, "magnetic_order": "none"}, "notes_on_the_results": {"notes": ["The free electrons' plasma energy is 4.93 eV (5.4 along a, 3.8 along b and 5.4 along c). The plasmon is given for light polarised along a, where the crystal conducts best. That polarisation's ε₁ first rises through zero at 3.01 eV, but with an ε₂ of 15 that is too damped to count as a plasmon. The lowest zero that is sharp, or has little loss, is the plasmon at 10.96 eV.", "For light polarised along a, the ε₂ of the transitions between bands is already over 1 at 0.3 eV, the lowest energy that is looked at, so no onset is given. A clear window, in which it stays under 1 just above the plasmon, is looked for only where the plasmon lies under 5 eV.", "At 633 nm, depending on the polarisation, it reflects 61% along a, 62% along b and 67% along c, a contrast of 5 points by the unrounded values.", "The absorption of a small sphere of it in water has no strong, clear peak between 0.5 and 5 eV, but rises to 171 μm² per μm³ by 5 eV. The sphere's plasmon needs ε₁ near −3.5 and a small ε₂."]}, "run_times": {"this_property": ["r²SCAN single point with independent-particle optics (8 atoms, 400 k-points, 53 empty bands): 37 min on 4 vCPUs (AMD EPYC)."]}}